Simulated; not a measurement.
{"conductor": "W (bcc)", "boundary": "Σ3 (110) twist boundary", "disorientation_deg": 60.0, "guest": "Si", "series": ["The resistance that guests add to the Σ3 (110) twist boundary of W (bcc)", "The resistance that Si adds to conductors' grain boundaries"], "method": "Landauer transmission at zero bias between two semi-infinite perfect crystals, from plane-wave PAW DFT in our DFT code, in r²SCAN, PBEsol, LAK (the meta-GGA of Lebeda, Aschebrock and Kümmel) and PBEsol+SOC (with spin–orbit coupling), all on one structure. The junction's potential comes from a slab of 69 atoms, with about 15 Å or more of each crystal, k-points that span 38 Å or more, a Gaussian smearing of 0.1 eV and no search for lower electronic states. Each crystal's potential comes from a bulk run of its own. The plane waves fade out smoothly around 330 eV in r²SCAN, 330 eV in PBEsol, 570 eV in LAK and 330 eV in PBEsol+SOC. The conductance per area, G, is averaged over the electrons' energies at 300 K, with the atoms at rest, and is summed over 1,835 inequivalent k-points in r²SCAN, which the program refined. With G₁ and G₂ the perfect crystals' ballistic conductances, the specific resistance is 1/G − (1/G₁ + 1/G₂)/2, a formula that takes the arriving electrons' directions to be randomised. 1 fΩ m² is 10⁻¹⁵ Ω m². Those sizes and methods are of the cell with 4.69 guests per nm². The clean boundary has the same cutoffs, in its own repeat.", "structure_found_by": "The clean boundary is flat, ordered and at 0 K. 3,055 trials on interatomic potentials, ranked by the learned potential PET-MAD, proposed its forms. r²SCAN relaxed the best in a periodic bicrystal, whose boundaries are about 15 Å apart, and this is the lowest that ended soundly, or the simplest that ties with it. It was then set between two perfect crystals at r²SCAN's lattice, which were held at the offset of that bicrystal's grains, and r²SCAN relaxed the 20 Å between them again, in a slab with about 7 Å or more of each. At 1.17 guests per nm², a learned potential proposed the guest's sites, r²SCAN relaxed 8 of them, and the lowest sound one was taken. Each denser cell starts from that site in a smaller repeat, with no new search, so it needn't be the lowest form at its coverage, and whether it would form wasn't calculated. Every cell was relaxed as a bicrystal with guests at one of its two boundaries, whose grains could part and slide, and then between perfect crystals as the clean one was. The guests are an ordered array, and not a random one. The dilute guest had no moment over 0.1 μB, so no cell has spin.", "tests": "On 15 ordered grain boundaries in 11 conductors, 25 Å of each crystal in the slab changed the resistance by at most 0.5%. Relaxing a region about 10 Å thicker around each of those boundaries changed its resistance by at most 2%. As a second code, SIESTA with TBtrans repeated 200 of our smaller ordered boundaries in PBEsol, on the same structures and by the same formula. Of those, 95 had a guest, and 183 were drawn at random. It gave no result on 2 more. Our DFT code's whole resistance differed from SIESTA's by a median 1.3%, and by at most 20%. In seven null tests, in which the guest was the host's own atom in a shaken supercell, the resistance came within 1.5% of the clean boundary's, and our margin for a real change is twice that. Without the refined run, what the guests add in the main method moved by a median 0.2% of the clean boundary's resistance, and by at most 3%, in 51 cells of 19 cases. A null test at copper's coherent twin was then 3.6% off, so without that run the margin is 7% at a boundary that reflects under a tenth.", "lab_check": "We found no usable measurement of what a known amount of an impurity adds to a boundary's resistance. On elemental metals' clean boundaries this method missed its lab check, as in earlier studies, since real polycrystals resisted up to several times as much.", "the_dilute_site": {"about": "In r²SCAN, PBEsol and RPBE, on r²SCAN's structures, scaled to each method's lattice, at a fixed length and at 0 K. A negative energy favours the boundary over the guest's lowest site in the bulk. In 20 tests, twice the area moved such an energy by about 0.04 eV on average (3 to 6% of the mean size), and by 0.2 eV at most. The lab check above isn't of these energies.", "sort": "in place of W", "distance_from_the_boundary's_plane_A": 1.19, "segregation_energy_eV": {"r²SCAN": -0.35, "PBEsol": -0.27, "RPBE": -0.31}}, "by_coverage": [{"guests_per_nm2": 1.17, "guests'_spacing_along_their_rows_and_between_those_A": [9.5, 9.0], "doubts": ["Some of these results are doubtful; see the notes after them."], "results": {"r²SCAN": {"specific_resistance_fOhm_m2": 1.61, "conductance_per_fOhm_m2": 0.3502, "perfect_crystal's_ballistic_conductance_per_fOhm_m2": 0.804, "percent_of_channels_reflected": 56.4, "percent_that_must_reflect_for_want_of_a_channel_at_the_same_wavevector_of_this_cell": 11.0, "program's_estimate_of_the_k_sum's_error_in_the_conductance_percent": 0.8}, "PBEsol": {"specific_resistance_fOhm_m2": 1.46, "conductance_per_fOhm_m2": 0.3862, "perfect_crystal's_ballistic_conductance_per_fOhm_m2": 0.885, "percent_of_channels_reflected": 56.4, "percent_that_must_reflect_for_want_of_a_channel_at_the_same_wavevector_of_this_cell": 12.0, "program's_estimate_of_the_k_sum's_error_in_the_conductance_percent": 0.7}, "LAK": {"specific_resistance_fOhm_m2": 2.02, "conductance_per_fOhm_m2": 0.2896, "perfect_crystal's_ballistic_conductance_per_fOhm_m2": 0.698, "percent_of_channels_reflected": 58.5, "percent_that_must_reflect_for_want_of_a_channel_at_the_same_wavevector_of_this_cell": 12.0, "program's_estimate_of_the_k_sum's_error_in_the_conductance_percent": 0.7}, "PBEsol+SOC": {"specific_resistance_fOhm_m2": 1.7, "conductance_per_fOhm_m2": 0.3296, "perfect_crystal's_ballistic_conductance_per_fOhm_m2": 0.749, "percent_of_channels_reflected": 56.0, "percent_that_must_reflect_for_want_of_a_channel_at_the_same_wavevector_of_this_cell": 9.0, "program's_estimate_of_the_k_sum's_error_in_the_conductance_percent": 0.9}}, "clean_boundary's_specific_resistance_fOhm_m2": {"r²SCAN": 1.51, "PBEsol": 1.35, "LAK": 2.07, "PBEsol+SOC": 1.64}, "added_resistance_fOhm_m2": {"r²SCAN": 0.1, "PBEsol": 0.11, "LAK": -0.05, "PBEsol+SOC": 0.06}, "added_as_percent_of_the_clean": {"r²SCAN": 7, "PBEsol": 8, "LAK": -2, "PBEsol+SOC": 3}, "agreement": "The change is within our margin of 3% in some of the methods.", "in_r²SCAN": {"guest's_neighbours_within_1.25_times_its_shortest_bonds_A": {"W": [2.65, 2.69, 2.69, 2.7, 2.74, 2.74, 2.8, 2.83, 3.02, 3.08, 3.1, 3.22, 3.28]}, "widening_over_the_clean_boundary_A": -0.03, "grains'_slide_from_the_start_A": 0.02, "largest_change_in_a_distance_under_3.5_A_from_the_start_A": 0.01, "guest's_Bader_charge_e": -0.44}, "notes_on_the_results": {"doubts": ["The methods differ by more than twofold on what the guest adds, so its size is unsettled.", "In r²SCAN and PBEsol and LAK and PBEsol+SOC this cell or the clean one lacks the second, refined self-consistent run, so their difference is less sure."]}}, {"guests_per_nm2": 2.35, "guests'_spacing_along_their_rows_and_between_those_A": [5.5, 7.8], "doubts": ["Some of these results are doubtful; see the notes after them."], "results": {"r²SCAN": {"specific_resistance_fOhm_m2": 1.67, "conductance_per_fOhm_m2": 0.3427, "perfect_crystal's_ballistic_conductance_per_fOhm_m2": 0.803, "percent_of_channels_reflected": 57.3, "percent_that_must_reflect_for_want_of_a_channel_at_the_same_wavevector_of_this_cell": 14.0, "program's_estimate_of_the_k_sum's_error_in_the_conductance_percent": 0.8}, "PBEsol": {"specific_resistance_fOhm_m2": 1.51, "conductance_per_fOhm_m2": 0.3783, "perfect_crystal's_ballistic_conductance_per_fOhm_m2": 0.886, "percent_of_channels_reflected": 57.3, "percent_that_must_reflect_for_want_of_a_channel_at_the_same_wavevector_of_this_cell": 15.0, "program's_estimate_of_the_k_sum's_error_in_the_conductance_percent": 0.7}, "LAK": {"specific_resistance_fOhm_m2": 2.08, "conductance_per_fOhm_m2": 0.2846, "perfect_crystal's_ballistic_conductance_per_fOhm_m2": 0.699, "percent_of_channels_reflected": 59.3, "percent_that_must_reflect_for_want_of_a_channel_at_the_same_wavevector_of_this_cell": 14.0, "program's_estimate_of_the_k_sum's_error_in_the_conductance_percent": 0.8}, "PBEsol+SOC": {"specific_resistance_fOhm_m2": 1.7, "conductance_per_fOhm_m2": 0.33, "perfect_crystal's_ballistic_conductance_per_fOhm_m2": 0.75, "percent_of_channels_reflected": 56.0, "percent_that_must_reflect_for_want_of_a_channel_at_the_same_wavevector_of_this_cell": 11.0, "program's_estimate_of_the_k_sum's_error_in_the_conductance_percent": 0.8}}, "clean_boundary's_specific_resistance_fOhm_m2": {"r²SCAN": 1.51, "PBEsol": 1.35, "LAK": 2.07, "PBEsol+SOC": 1.64}, "added_resistance_fOhm_m2": {"r²SCAN": 0.17, "PBEsol": 0.17, "LAK": 0.02, "PBEsol+SOC": 0.05}, "added_as_percent_of_the_clean": {"r²SCAN": 11, "PBEsol": 12, "LAK": 1, "PBEsol+SOC": 3}, "agreement": "The change is within our margin of 3% in some of the methods.", "in_r²SCAN": {"guest's_neighbours_within_1.25_times_its_shortest_bonds_A": {"W": [2.64, 2.68, 2.69, 2.69, 2.74, 2.75, 2.8, 2.84, 3.01, 3.08, 3.09, 3.22, 3.27]}, "widening_over_the_clean_boundary_A": -0.06, "grains'_slide_from_the_start_A": 0.06, "largest_change_in_a_distance_under_3.5_A_from_the_start_A": 0.05, "guest's_Bader_charge_e": -0.45}, "notes_on_the_results": {"doubts": ["The methods differ by more than twofold on what the guest adds, so its size is unsettled.", "In r²SCAN and PBEsol and LAK and PBEsol+SOC this cell or the clean one lacks the second, refined self-consistent run, so their difference is less sure."]}}, {"guests_per_nm2": 4.69, "guests'_spacing_along_their_rows_and_between_those_A": [2.7, 7.8], "doubts": ["Some of these results are doubtful; see the notes after them."], "results": {"r²SCAN": {"specific_resistance_fOhm_m2": 1.6, "conductance_per_fOhm_m2": 0.3511, "perfect_crystal's_ballistic_conductance_per_fOhm_m2": 0.803, "percent_of_channels_reflected": 56.3, "percent_that_must_reflect_for_want_of_a_channel_at_the_same_wavevector_of_this_cell": 17.0, "program's_estimate_of_the_k_sum's_error_in_the_conductance_percent": 0.7}, "PBEsol": {"specific_resistance_fOhm_m2": 1.51, "conductance_per_fOhm_m2": 0.3795, "perfect_crystal's_ballistic_conductance_per_fOhm_m2": 0.886, "percent_of_channels_reflected": 57.2, "percent_that_must_reflect_for_want_of_a_channel_at_the_same_wavevector_of_this_cell": 18.0, "program's_estimate_of_the_k_sum's_error_in_the_conductance_percent": 0.7}, "LAK": {"specific_resistance_fOhm_m2": 1.8, "conductance_per_fOhm_m2": 0.3095, "perfect_crystal's_ballistic_conductance_per_fOhm_m2": 0.699, "percent_of_channels_reflected": 55.7, "percent_that_must_reflect_for_want_of_a_channel_at_the_same_wavevector_of_this_cell": 16.0, "program's_estimate_of_the_k_sum's_error_in_the_conductance_percent": 0.7}, "PBEsol+SOC": {"specific_resistance_fOhm_m2": 1.77, "conductance_per_fOhm_m2": 0.3225, "perfect_crystal's_ballistic_conductance_per_fOhm_m2": 0.751, "percent_of_channels_reflected": 57.0, "percent_that_must_reflect_for_want_of_a_channel_at_the_same_wavevector_of_this_cell": 16.0, "program's_estimate_of_the_k_sum's_error_in_the_conductance_percent": 0.8}}, "clean_boundary's_specific_resistance_fOhm_m2": {"r²SCAN": 1.51, "PBEsol": 1.35, "LAK": 2.07, "PBEsol+SOC": 1.64}, "added_resistance_fOhm_m2": {"r²SCAN": 0.1, "PBEsol": 0.16, "LAK": -0.27, "PBEsol+SOC": 0.12}, "added_as_percent_of_the_clean": {"r²SCAN": 6, "PBEsol": 12, "LAK": -13, "PBEsol+SOC": 8}, "agreement": "The methods disagree on the sign.", "in_r²SCAN": {"guest's_neighbours_within_1.25_times_its_shortest_bonds_A": {"W": [2.61, 2.66, 2.66, 2.67, 2.8, 2.8, 2.86, 2.86], "Si": [2.74, 2.74]}, "widening_over_the_clean_boundary_A": -0.12, "grains'_slide_from_the_start_A": 0.13, "largest_change_in_a_distance_under_3.5_A_from_the_start_A": 0.48, "guest's_Bader_charge_e": -0.41}, "notes_on_the_results": {"doubts": ["The methods differ by more than twofold on what the guest adds, so its size is unsettled.", "In r²SCAN and PBEsol and LAK and PBEsol+SOC this cell or the clean one lacks the second, refined self-consistent run, so their difference is less sure."]}}], "the_boundary": {"about": "In r²SCAN, for the clean boundary in the periodic bicrystal. A bond joins atoms within 3.83 Å. An atom is disturbed if its neighbours lie, as a root mean square, over a tenth of the shortest bond from their places in either grain.", "lattice_constants_A": [3.169, 3.169, 3.169], "energy_J_m2": 0.885, "excess_volume_A3_per_A2": 0.08, "repeat's_area_A2": 21.3, "the_boundary's_plane_is": "no mirror or glide plane", "disturbed_atoms_per_nm2": 28.2, "net_bonds_missing_per_nm2": 9.4, "shortest_distances_A": {"bicrystal": {"W–W": 2.72}, "bulk": {"W–W": 2.74}}}, "structure_at_4.69_guests_per_nm2": {"guest's_place_among_the_atoms_between_counted_from_0": 17, "repeat_in_the_plane_A": [[7.7624, 0.0, 0.0], [0.0, 2.7444, 0.0]], "lower_crystal": {"fills_the_heights_below_A": 3.328, "vectors_A": [[0.0, -2.7444, 0.0], [2.5875, 0.9148, 0.0], [-1.2937, 0.9148, 2.2408]], "atoms_A": [["W", 6.459, 0.915, 6.689]]}, "atoms_between_A": [["W", -0.008, 0.0, 4.445], ["W", 2.578, 0.914, 4.445], ["W", 5.166, 1.829, 4.447], ["W", 3.872, -0.001, 6.688], ["W", 6.46, 0.916, 6.689], ["W", 1.286, 1.83, 6.69], ["W", 5.167, 1.828, 8.928], ["W", -0.005, -0.002, 8.932], ["W", 2.581, 0.918, 8.933], ["W", 6.466, 0.921, 11.16], ["W", 1.292, 1.83, 11.163], ["W", 3.865, 2.741, 11.172], ["W", 5.179, 1.816, 13.362], ["W", 0.005, 0.02, 13.413], ["W", 2.579, 0.915, 13.433], ["W", 3.97, 2.696, 15.632], ["W", 6.613, 1.707, 15.701], ["Si", 1.328, 0.276, 15.707], ["W", 2.609, 1.717, 17.824], ["W", 5.216, 0.808, 17.881], ["W", 0.034, 2.594, 17.928], ["W", 3.9, 2.621, 20.082], ["W", 6.486, 1.697, 20.118], ["W", 1.328, 0.791, 20.121], ["W", 0.024, 2.62, 22.348], ["W", 2.614, 1.7, 22.347], ["W", 5.194, 0.788, 22.348]], "upper_crystal": {"fills_the_heights_above_A": 23.467, "vectors_A": [[2.5875, -0.9148, 0.0], [0.0, 2.7444, 0.0], [-1.2937, -0.9148, 2.2408]], "atoms_A": [["W", 9.08, 0.788, 20.106]]}}, "run_times": ["r²SCAN relaxation between two leads, in our DFT code, 2 runs (45 atoms): 44 to 102 s each on 16 vCPUs (AMD EPYC, AMD EPYC 9755).", "r²SCAN relaxation of a bicrystal and its third vector, in our DFT code, 4 runs (78 to 156 atoms): 49 to 190 s each on 32 vCPUs (AMD EPYC, Intel Xeon).", "r²SCAN relaxation between two leads, in our DFT code, 2 runs (90 to 180 atoms): 104 to 322 s each on 32 vCPUs (AMD EPYC, Intel Xeon).", "r²SCAN transmission in our DFT code, 2 runs (138 to 276 atoms): 2,757 to 10,394 s each on 32 vCPUs (AMD EPYC).", "PBEsol transmission in our DFT code, 2 runs (138 to 276 atoms): 9,996 to 10,404 s each on 32 vCPUs (AMD EPYC, Intel Xeon).", "LAK transmission in our DFT code, in which at least one calculation stopped for want of memory (276 atoms): 524 s on 32 vCPUs (AMD EPYC).", "LAK transmission in our DFT code (276 atoms): 898 s on one H100.", "PBEsol+SOC transmission in our DFT code, 2 runs (138 to 276 atoms): 1,480 to 4,844 s each on one H100.", "r²SCAN transmission in our DFT code, 2 runs (69 atoms): 1,806 to 2,024 s each on 16 vCPUs (AMD EPYC, Intel Xeon).", "PBEsol transmission in our DFT code, 2 runs (69 atoms): 1,238 to 2,517 s each on 16 vCPUs (AMD EPYC, Intel Xeon 6975P-C).", "LAK transmission in our DFT code, 2 runs (69 atoms): 1,686 to 2,486 s each on 16 vCPUs (AMD EPYC).", "PBEsol+SOC transmission in our DFT code, 2 runs (69 atoms): 6,367 to 10,175 s each on 32 vCPUs (AMD EPYC, Intel Xeon).", "LAK transmission in our DFT code (138 atoms): 3,181 s on 32 vCPUs (AMD EPYC).", "r²SCAN relaxation of a bicrystal and its third vector, in our DFT code, 2 runs (39 atoms): 46 to 132 s each on 16 vCPUs (AMD EPYC 9755, Intel Xeon 6975P-C)."]}